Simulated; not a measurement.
{"formula": "Fr2PuO2Cl4", "space_group": "C2/m", "property": "relaxed structure and formation energy", "method": {"name": "r²SCAN+rVV10", "program": "dft", "known_error": "On compounds of Pa to Cm in our tests, with or without rVV10, it missed over 50 measured formation enthalpies by 0.07 to 0.08 eV per atom and 147 volumes by 2.2% on average."}, "notes": ["DFT took every step of the relaxation. No distortion of lower symmetry was looked for, except any that an order of spins or orbitals brings, so the crystal may be unstable against one.", "The values with spin–orbit coupling rest on a further run, with no atom moved and the spins started along c. All the others leave it out. With Pa to Cm we haven't tested the coupling's effect on the formation energy against measurement, and it can differ much between functionals and between programs.", "The hull is built from a list of measured and predicted phases of these elements, in the same method. Most of those were relaxed by a learned potential and then loosely by DFT, which in a few left the potential's cell as it was.", "The density takes Pu's mass number as 244.", "Our list of phases has no other structure of this formula, so none was compared.", "Nearly all the compounds of Fr from which the hull is built are copies of like elements' compounds, so a missing competing phase is likelier than usual.", "A partly filled 5f shell has several states in r²SCAN, and a calculation can end in one that is up to 0.1 eV per atom above the lowest, with another gap and another ranking of the magnetic orders.", "The moments on plutonium are the spins alone, without the orbital moment, which opposes the spin and is usually as large or larger. The real moments on plutonium, and their order, may be quite different, or they may vanish.", "Francium and plutonium have no stable isotopes, so this crystal is radioactive.", "r²SCAN+rVV10 can choose the wrong magnetic order, or give one to a crystal that really has none."], "caution": "Some of these results are doubtful; see the notes after them.", "structure": {"cell": {"a": 11.947, "b": 7.688, "c": 5.874, "beta": 100.25}, "sites": [["Fr", "4i", 0.3361, 0, 0.6795], ["Pu", "2a", 0, 0, 0], ["O", "4i", 0.1134, 0, 0.2328], ["Cl", "8j", 0.0998, 0.2501, 0.7946]], "relaxed_in": "r²SCAN+rVV10", "before_relaxation": {"source": "a guess, made by putting other elements into another crystal's structure, with its cell estimated from like compounds, by learned potentials and a fit to DFT's volumes", "space_group": "C2/m", "cell": {"a": 12.264, "b": 7.793, "c": 5.908, "beta": 96.11}, "sites": [["Fr", "4i", 0.3405, 0, 0.6986], ["Pu", "2a", 0, 0, 0], ["O", "4i", 0.1108, 0, 0.2228], ["Cl", "8j", 0.1023, 0.2497, 0.7856]]}}, "values": {"formation_energy_eV_per_atom": -2.351, "energy_above_hull_meV_per_atom": 0, "band_gap_eV": 1.32, "gap_is_direct": false, "least_direct_gap_eV": 1.42, "density_g_per_cm3": 5.4, "volume_Å3_per_atom": 29.49, "magnetic_order": "ferromagnetic", "kind_of_order_is_decided_in_this_method": false, "net_moment_μB_per_formula_unit": 2.0, "formation_energy_with_spin_orbit_eV_per_atom": -2.383, "band_gap_with_spin_orbit_eV": 1.25, "dimensions_of_bonding": 3, "is_polar": false, "nearest_neighbours_Å": {"Pu–O": 1.75, "Pu–Cl": 2.66, "Fr–O": 3.39}, "neighbours": {"Fr": "3 O (1 at 3.39 and 2 at 3.91 Å) and 8 Cl (4 at 3.58, 2 at 3.60 and 2 at 3.65 Å) [1 more O at 4.55 Å]", "Pu": "2 O at 1.75 Å (180° apart) and 4 Cl at 2.66 Å [PuO₂Cl₄ octahedron, uneven bonds]", "O": "1 Pu at 1.75 Å and 3 Fr (1 at 3.39 and 2 at 3.91 Å)", "Cl": "1 Pu at 2.66 Å and 4 Fr (2 at 3.58, 1 at 3.60 and 1 at 3.65 Å)"}, "lowest_mixture_of_other_formulas": [{"formula": "FrCl3", "space_group": "Pnma", "share_of_atoms": 0.444, "formation_energy_eV_per_atom": -1.294, "structure_is_by_analogy": true}, {"formula": "PuO2", "space_group": "Fm-3m", "share_of_atoms": 0.333, "formation_energy_eV_per_atom": -3.627, "structure_is_from": "the Materials Project"}, {"formula": "FrCl", "space_group": "Pm-3m", "share_of_atoms": 0.222, "formation_energy_eV_per_atom": -2.266, "structure_is_by_analogy": true}], "energy_above_that_mixture_meV_per_atom": -63}, "notes_on_the_results": {"notes": ["The lowest orders that were compared lie within 1 meV per magnetic atom of each other, so in this method the crystal would order only below about 10 K, if at all, unless other pairs of spins couple more strongly.", "The formation energy is relative to bcc Fr (a calculated form, as the solid has never been made), distorted δ-Pu (not its usual form, antiferromagnetic in r²SCAN+rVV10, unlike the real metal), O₂ molecules and Cl₂ molecules.", "The relaxed crystal is itself among the listed phases, one built by analogy with a form of Cs₂PuO₂Cl₄.", "The magnetic order is undecided, since the lowest states are too close to rank with confidence.", "The gap depends on the order: in r²SCAN+rVV10 and on the same k-points, another state, with opposed spins and no net moment, has a gap that is 0.06 eV wider.", "The band gap is indirect, from the zone-boundary point k = (0, 0, 0.5) to the zone-boundary point k = (0.5, 0.5, 0). Both edges of the gap belong to the majority spin. The least direct gap within one spin lies at the zone-boundary point k = (0, 0, 0.5). r²SCAN puts the filled 5f levels of plutonium too high and the empty ones too low, so the real gap may be much wider than r²SCAN's, as it was by 1.5 to 2 eV in our tests of three dioxides. Here k is in the reciprocal axes of the conventional cell."]}, "run_times": {"relaxation_and_ground_state": ["r²SCAN+rVV10 single point, 6 runs (9 atoms): from 21 s (36 k-points, light settings) to 86 s (30 k-points, spin-polarised) on 4 vCPUs (Intel Xeon), summing to 5.0 min.", "r²SCAN+rVV10 single point, 14 runs (spin-polarised): from 26 s (18 atoms, 24 k-points, light settings) to 92 s (18 atoms, 98 k-points) on 16 vCPUs (Intel Xeon), summing to 10 min.", "r²SCAN+rVV10 relaxation (9 atoms, 30 k-points, spin-polarised, 8 steps): 1.8 min on 16 vCPUs (Intel Xeon).", "r²SCAN+rVV10 single point with band energies, 2 runs (9 atoms, 196 k-points, spin-polarised): 39 s (bands at 27 k-points) and 69 s (bands at 84 k-points) on 16 vCPUs (Intel Xeon).", "r²SCAN+rVV10 single point with band energies (9 atoms, 24 k-points, bands at 15 k-points, spin-polarised): 92 s on 4 vCPUs (Intel Xeon).", "r²SCAN+rVV10+SOC single point with band energies (9 atoms, 24 k-points, bands at 15 k-points): 76 s on 16 vCPUs (Intel Xeon).", "Together these used 4.5 vCPU-hours."]}}